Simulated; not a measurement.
{"formula": "Sc5Ga5Al2", "space_group": "C2/m", "property": "orbital make-up of the electronic states", "method": {"name": "r²SCAN, with Löwdin's projections of the states", "program": "our DFT code", "known_error": "In our tests on 61 crystals, our DFT code and VASP agreed within 0.05 eV on a centre and 1 point on a share nine times in ten, but another choice of orbitals often changes a share by 10 to 60% of itself, and typically moves a centre by 0.1 eV, or by 0.3 for an early metal's d and 0.7 for a metal's p."}, "notes": ["Our DFT code projects the states on free atoms' orbitals, made orthogonal by Löwdin's method, and our own script averages over energy, so counts and shares are approximate.", "A shell's centre is the mean energy of the middle 80% of its filled states, over all its element's atoms, and its marks are the means around their 10% and 90% points. Its count includes its share of the bonds, so a formally empty shell has one too.", "Energies are from the Fermi level, and states are counted down to −17 eV. A shell may have gaps between its marks, so its centre is a mean and needn't be a level. Weight in a distant band can pull a mark far out, and the centre too.", "Densities of states are of both spins, and are converged to about 5%, except beside narrow peaks and in dips. Those at the Fermi level are averaged over about 0.1 eV, so beside a steep edge they take in its tail.", "The rest of the states lies in shells that aren't named, such as most elements' outer s, or in no orbital, as between the atoms. Most metals' empty p shells aren't projected on, so their neighbours' counts and shares take in part of that weight.", "The d shell of Sc is wide enough to take in part of the neighbours' states, so its weight in the filled states and at the Fermi level can be too high."], "structure": {"cell": {"a": 14.359, "b": 4.302, "c": 9.149, "beta": 127.96}, "sites": [["Sc", "2a", 0, 0, 0], ["Sc", "4i", 0.1029, 0, 0.4194], ["Sc", "4i", 0.1767, 0, 0.8285], ["Ga", "2d", 0, 0.5, 0.5], ["Ga", "4i", 0.2638, 0, 0.319], ["Ga", "4i", 0.4387, 0, 0.1434], ["Al", "4i", 0.3484, 0, 0.7443]], "relaxed_in": "r²SCAN", "starting_structure": "a calculated one from the Alexandria database"}, "values": {"filled_shells": {"Sc 3d": {"electrons_per_atom": 1.9, "centre_eV": -1.55, "lower_mark_eV": -5.3, "upper_mark_eV": -0.2}, "Ga 4s": {"electrons_per_atom": 1.1, "centre_eV": -6.53, "lower_mark_eV": -8.9, "upper_mark_eV": -2.5}, "Ga 4p": {"electrons_per_atom": 2.5, "centre_eV": -2.63, "lower_mark_eV": -6.6, "upper_mark_eV": -0.7}, "Al 3p": {"electrons_per_atom": 2.2, "centre_eV": -3.53, "lower_mark_eV": -7.7, "upper_mark_eV": -0.9}}, "states_at_the_fermi_level_per_eV_per_atom": 0.46, "mean_states_per_eV_per_atom_in_ranges_from_the_fermi_level": {"−1.5 to 0 eV": 0.59, "−0.3 to 0 eV": 0.54, "0 to 0.3 eV": 0.41, "0 to 1.5 eV": 0.51}, "shares_at_the_fermi_level_percent": {"Sc 3d": 64, "Ga 4p": 20, "Al 3p": 8, "Ga 4s": 2, "the rest": 6}, "states_at_the_fermi_level_per_eV_per_atom_of_its_element": {"Sc 3d": 0.71, "Ga 4s": 0.023, "Ga 4p": 0.22, "Al 3p": 0.22}}, "ground_state": {"method": "r²SCAN", "program": "our DFT code", "energy_above_hull_meV_per_atom": 73, "magnetic_order": "none"}, "notes_on_the_results": {"notes": ["Within 1.5 eV of the Fermi level the density of states, per eV and atom and averaged over about 0.1 eV, is highest (0.79) at the upper end of that range. Within 1.5 eV of the Fermi level it is lowest (0.39) at +0.15 eV."]}, "run_times": {"this_property": ["Our DFT code, r²SCAN single point with density of states (12 atoms, 9×9×9 k-mesh, 17×17×17 k-mesh for the density of states): 2.3 min on 16 vCPUs (Intel Xeon)."]}}